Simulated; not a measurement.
{"formula": "LuU4O4S5", "space_group": "I4/mmm", "property": "optical response and colour of a metal", "method": {"name": "r²SCAN", "program": "dft", "known_error": "In our tests on 21 metals, its reflectance near 633 nm missed the measured one by 4 percentage points in the median, but by 19 to 28 in copper, TiN and AuAl₂, and in an earlier test by 38 in VN."}, "notes": ["The spectrum is that of independent particles, without local fields or spin–orbit coupling. The free electrons' damping isn't calculated, but taken as 0.1 eV. The transitions between bands are smeared by 0.1 eV, and their lifetimes, which would smooth peaks and dips, are left out.", "A reflectance is a flat surface's at normal incidence, and the colour is that of its mirror reflection in daylight. They and ε are means over polarisations. The film is free-standing and has that mean ε, and the sunlight is AM1.5G. The sphere is far smaller than the wavelength, and a value for a range is a mean over photon energy.", "These are the figures of the magnetic order that is given, and can change much with that order. The plasma energy and colour can be far off if the moments are false. Correlation, which makes the electrons of a narrow f band heavier, is left out, so the real plasma energies are probably lower. r²SCAN misplaces the f levels of uranium, so the transitions from or to them are unreliable.", "The lowest plasmon is taken as the first energy at which ε₁ rises through zero with an ε₂ under 2, or under 5 if that zero is sharp. The strongest peak of energy loss can lie far higher. Over 8 eV ε₁ often grazes zero, so the plasmon can be many eV wide, and another zero could have counted. Its energy hasn't been tested against measurement.", "The remaining notes are on the crystal's structure and ground state.", "A partly filled 5f shell has several states in r²SCAN, and a calculation can end in one that is up to 0.1 eV per atom above the lowest, with another gap and another ranking of the magnetic orders.", "The ground state's moments on uranium are the spins alone, without the orbital moments that spin–orbit coupling brings. The real moments on uranium, and their order, may be quite different, or they may vanish.", "r²SCAN puts the filled 5f levels of uranium too high and the empty ones too low, which can close a gap, and then makes its magnetic order unreliable.", "r²SCAN can give a metal moments that are too large, or that the real one lacks, and can choose the wrong order."], "caution": "The crystal's structure or ground state is in some doubt; see the notes after the results.", "values": {"unscreened_plasma_energy_of_free_electrons_eV": 1.45, "least_unscreened_plasma_energy_over_polarisations_eV": 0.14, "polarisation_of_plasmon_and_onset": "across c", "lowest_plasmon_eV": 17.32, "interband_onset_eV": null, "reflectance_percent": {"450 nm": 25, "550 nm": 23, "633 nm": 20, "650 nm": 19}, "permittivity_at_633_nm": {"ε1": 6.6, "ε2": 0.77}, "interband_ε2": {"0.5 eV": 4.9, "0.75 eV": 5.4, "1 eV": 3.4, "1.25 eV": 2.4, "1.5 eV": 2.1, "2 eV": 0.73, "3 eV": 2.8, "5 eV": 5.9}, "colour_CIELAB": {"L*": 54, "a*": -2, "b*": -4, "C*": 4}, "sunlight_absorbed_by_an_opaque_piece_percent": 78, "daylight_through_a_10_nm_film_percent": 78, "width_of_hyperbolic_range_eV": 0.08, "absorption_of_a_small_sphere_in_water_um2_per_um3": {"400 to 700 nm": 3.3, "700 to 1350 nm": 4.4}, "mean_interband_ε2_from_800_to_2500_nm": 3.7}, "structure": {"cell": {"a": 3.837, "c": 34.293}, "sites": [["Lu", "2a", 0, 0, 0], ["U", "4e", 0, 0, 0.1913], ["U", "4e", 0, 0, 0.3867], ["O", "8g", 0, 0.5, 0.1504], ["S", "2b", 0, 0, 0.5], ["S", "4e", 0, 0, 0.0768], ["S", "4e", 0, 0, 0.2778]], "relaxed_in": "r²SCAN", "starting_structure": "a measured one from the Crystallography Open Database"}, "ground_state": {"method": "r²SCAN", "program": "dft", "energy_above_hull_meV_per_atom": 0, "magnetic_order": "ferromagnetic", "kind_of_order_is_decided_in_this_method": false}, "notes_on_the_results": {"notes": ["The free electrons' plasma energy is 1.45 eV (1.8 across c and 0.1 along c). The plasmon is given for light polarised across c, where the crystal conducts best. That polarisation's ε₁ first rises through zero at 0.49 eV, but with an ε₂ of 7.3 that is too damped to count as a plasmon. The lowest zero that is sharp, or has little loss, is the plasmon at 17.32 eV.", "Up to 8 eV, the mean ε₂ of the transitions between bands has local peaks of 5.7 at 0.7 eV, 6.3 at 4.5 eV and 7.9 at 7.6 eV. For light polarised across c, the ε₂ of the transitions between bands is already over 1 at 0.3 eV, the lowest energy that is looked at, so no onset is given. A clear window, in which it stays under 1 just above the plasmon, is looked for only where the plasmon lies under 5 eV.", "Between 0.5 and 5 eV, a small sphere of it in water absorbs with its most prominent peak at 0.88 eV, where its cross-section for each volume is 6.0 μm² per μm³ and ε is 2.8 + 5.3i for the polarisation that absorbs most. By 5 eV that cross-section has risen further, to 27. The sphere's plasmon needs ε₁ near −3.5 and a small ε₂.", "From 0.3 eV, the lowest energy that is looked at, to 0.38 eV the crystal is hyperbolic: ε₁ is negative for one polarisation and positive for another, and in both larger in size than ε₂. The loss matters least at 0.30 eV, where ε is −20 + 13i across c and 10 + 1.9i along c. Its upper end is set by the negative ε₁, and just beyond it ε is −6.9 + 7.7i across c.", "The remaining notes are on the crystal's structure and ground state.", "The magnetic order is undecided, since the lowest states are too close to rank with confidence."]}, "run_times": {"this_property": ["r²SCAN single point with independent-particle optics (14 atoms, 324 k-points, 127 empty bands, spin-polarised): 68 min on 16 vCPUs (AMD EPYC)."]}}